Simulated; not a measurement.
{"formula": "AgZnAl2", "space_group": "P4mm", "property": "plasma frequency and Fermi velocity", "method": {"name": "r²SCAN", "program": "The DFT code and BoltzTraP2 26.3.1", "known_error": "In our tests on 28 metals, its plasma frequencies missed the measured ones by 13% in the median and were mostly too high, most of all in the magnets Fe and FeSn, at 1.7 and 2.6 times the measured."}, "notes": ["BoltzTraP2 interpolated the bands from 693 irreducible k-points. The sums over the Fermi surface are at 300 K, without spin–orbit coupling. The plasma frequency is Drude's, unscreened. All electrons are taken to have one mean free path λ, which isn't calculated. Correlations that make electrons heavier are left out."], "caution": "The crystal's structure or ground state is in some doubt; see the notes after the results.", "structure": {"cell": {"a": 2.815, "c": 8.007}, "sites": [["Ag", "1a", 0, 0, 0], ["Zn", "1b", 0.5, 0.5, 0.2516], ["Al", "1a", 0, 0, 0.4918], ["Al", "1b", 0.5, 0.5, 0.7476]], "relaxed_in": "r²SCAN", "starting_structure": "a calculated one from the Alexandria database"}, "values": {"plasma_frequency_eV": 9.03, "rms_fermi_velocity_1e5_m_per_s": 11.6, "resistivity_times_mean_free_path_1e-16_ohm_m2": 7.52, "lowest_plasma_frequency_eV": 8.0, "highest_plasma_frequency_eV": 9.5, "resistivity_times_mean_free_path_along_best_axis_1e-16_ohm_m2": 6.86, "resistivity_times_mean_free_path_along_worst_axis_1e-16_ohm_m2": 9.28}, "ground_state": {"method": "r²SCAN", "program": "dft", "energy_above_hull_meV_per_atom": 45, "magnetic_order": "none"}, "notes_on_the_results": {"notes": ["The plasma frequency is 9.50 eV in the ab plane and 8.00 along c, with a root mean square of 9.03. On their own k-mesh, these sums have 0.37 states per eV and atom at the Fermi level.", "The resistivity times λ is 6.86 × 10⁻¹⁶ Ω m² in the ab plane and 9.28 along c, with a harmonic mean of 7.52.", "The remaining notes are on the crystal's structure and ground state.", "Another structure of this formula, one from Alexandria in space group R-3m, lies 15 meV per atom below the crystal."]}, "run_times": {"this_property": ["r²SCAN single point with band energies, 5 runs (4 atoms, 726 k-points): from 15 s (bands at 115 k-points) to 25 s (bands at 320 k-points) on 4 vCPUs (Intel Xeon), summing to 96 s.", "BoltzTraP2, band interpolation and Boltzmann transport, 3 runs (4 atoms, 4 bands): from 8 s (115 irreducible k-points) to 13 s (693 irreducible k-points) on 4 vCPUs (AMD EPYC), summing to 29 s.", "Together these used 8.3 vCPU-minutes."]}}